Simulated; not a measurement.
{"formula": "Cs2WSe4", "space_group": "Pnma", "property": "dielectric response", "method": {"name": "r²SCAN perturbation theory for the field, and r²SCAN+rVV10 finite displacements for the vibrations, at 0 K", "program": "dft", "known_error": "In our tests against measurements, in r²SCAN, electronic permittivities under 5, in transition metals' compounds, were typically 10% off (4 crystals), and static ones under 20 were 4% off (85, mostly measured at room temperature)."}, "notes": ["The indices and the reflectance, at normal incidence, hold well below the gap and above the vibrations, and the polarisability is by Clausius and Mossotti's relation. A single permittivity is a mean over directions, and the single index and the reflectance follow from the mean electronic permittivity. The principal indices are listed lowest first, and the birefringence is their spread.", "Tensors have x along a and y in the plane of a and b, and a Born tensor is that of the atom at its site's listed position, with a row for each direction of the field. An element's sites are numbered in the structure's order.", "The listed frequencies are harmonic, at Γ and transverse, with each degenerate set given once. Stability away from Γ wasn't calculated.", "The values leave out spin–orbit coupling.", "The remaining notes are on the crystal's structure and ground state.", "The gap in r²SCAN+rVV10 is typically 20 to 30% too narrow, by our tests."], "caution": "Some of these results are doubtful; see the notes after them.", "values": {"static_permittivity": 6.78, "electronic_permittivity": 4.4, "ionic_permittivity": 2.39, "refractive_index": 2.1, "principal_refractive_indices": [2.067, 2.099, 2.124], "birefringence": 0.057, "reflectance_below_the_gap": 0.125, "electronic_polarisability_Å3_per_formula_unit": 32.0, "static_permittivity_tensor": [[6.46, 0, 0], [0, 7.04, 0], [0, 0, 6.85]], "electronic_permittivity_tensor": [[4.27, 0, 0], [0, 4.51, 0], [0, 0, 4.41]], "born_charges_e": [{"site": "Cs1", "mean": 1.4, "tensor": [[1.28, 0, 0.09], [0, 1.5, 0], [0.15, 0, 1.43]]}, {"site": "Cs2", "mean": 1.3, "tensor": [[1.45, 0, 0], [0, 1.21, 0], [0.01, 0, 1.25]]}, {"site": "W", "mean": 2.17, "tensor": [[2.2, 0, 0.1], [0, 2.31, 0], [0.06, 0, 2.01]]}, {"site": "Se1", "mean": -1.23, "tensor": [[-0.51, 0, -0.47], [0, -0.49, 0], [-0.35, 0, -2.68]]}, {"site": "Se2", "mean": -1.22, "tensor": [[-2.74, 0, -0.25], [0, -0.42, 0], [-0.35, 0, -0.52]]}, {"site": "Se3", "mean": -1.21, "tensor": [[-0.84, 0.72, 0.42], [0.8, -2.06, -0.8], [0.32, -0.74, -0.75]]}], "infrared_active_frequencies_cm-1": [27, 35, 42, 46, 48, 50, 52, 53, 59, 60, 64, 65, 66, 72, 80, 81, 107, 109, 109, 116, 117, 117, 121, 122, 286, 286, 311, 315, 316, 319, 328], "permittivity_that_each_adds": [0.05, 0.1, 0.0, 0.14, 0.04, 0.24, 0.03, 0.01, 0.12, 0.13, 0.15, 0.12, 0.45, 0.17, 0.09, 0.23, 0.0, 0.0, 0.0, 0.0, 0.0, 0.0, 0.0, 0.0, 0.0, 0.0, 0.09, 0.1, 0.03, 0.06, 0.0], "other_optical_frequencies_cm-1": [18, 23, 24, 28, 29, 33, 35, 38, 39, 41, 45, 46, 51, 53, 54, 54, 55, 55, 57, 58, 60, 61, 62, 67, 69, 70, 71, 76, 79, 106, 107, 108, 111, 111, 116, 116, 116, 116, 117, 121, 121, 285, 286, 312, 314, 314, 316, 317, 317, 322], "highest_polar_longitudinal_frequency_cm-1": 328}, "structure": {"cell": {"a": 10.355, "b": 7.457, "c": 13.093}, "sites": [["Cs", "4c", 0.041, 0.25, 0.1624], ["Cs", "4c", 0.3403, 0.25, 0.8954], ["W", "4c", 0.249, 0.25, 0.5789], ["Se", "4c", 0.2087, 0.25, 0.405], ["Se", "4c", 0.4701, 0.25, 0.6114], ["Se", "8d", 0.1555, 0.5014, 0.6509]], "relaxed_in": "r²SCAN+rVV10", "starting_structure": "a calculated one from the Open Quantum Materials Database"}, "ground_state": {"method": "r²SCAN+rVV10", "program": "dft", "energy_above_hull_meV_per_atom": 0, "magnetic_order": "none"}, "notes_on_the_results": {"notes": ["Of the 2.39 that the ions add to the mean permittivity, 0.45 comes from the vibration at 66 cm⁻¹ (kinetic energy 52% Cs, 38% Se and 11% W), 0.24 from that at 50 cm⁻¹ (65% Se and 31% Cs) and 0.23 from that at 81 cm⁻¹ (70% Cs, 15% W and 15% Se). The lowest vibration that adds 0.1 or more is at 46 cm⁻¹ (89% Cs), and adds 0.14. The polar vibrations' mean frequency, weighted by what each adds and taken over inverse squares, is 62 cm⁻¹. That leaves out those under 35 cm⁻¹, which together add only 0.05.", "The lowest optical vibration's kinetic energy is 49% Se, 35% Cs and 16% W, and the highest one's 61% Se and 39% W.", "The lowest frequency is too near zero to tell whether the crystal would distort, since for such a vibration a real one under 20 cm⁻¹ can't be told from an imaginary one.", "The structure's symmetry forbids piezoelectricity."]}, "run_times": {"this_property": ["r²SCAN+rVV10 finite-difference Γ-point phonons with their ground state (28 atoms, 16 k-points): 14 s on one H100 GPU.", "r²SCAN DFPT permittivity and Born charges with their ground state (28 atoms, 16 k-points, further k-points of its own for the field's response): 3.7 min on 16 vCPUs (Intel Xeon).", "Together these used 60 vCPU-minutes and 14 s of an H100."]}}